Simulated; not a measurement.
{"formula": "VSe2O6", "space_group": "P4cc", "property": "effective masses", "method": {"name": "r²SCAN+U without spin–orbit coupling or phonons, as the bare bands' conductivity masses, averaged over each edge's carriers at 300 K", "program": "The DFT code and BoltzTraP2 26.3.1"}, "notes": ["A carrier's mass is the harmonic mean over directions.", "The distance to the next band is the least at one k-point, among the states within 0.1 eV of the edge.", "A density-of-states mass is that of one band with both spins which would hold as many carriers.", "The moments are held in their order, which a real crystal may have lost at 300 K. Another order, even of nearly the same energy, can halve or double a heavy mass.", "Values are capped at 50 mₑ. A heavier mass is only rough, and the interpolation's noise can make it far too light.", "These masses can depend strongly on the U, and with the same U two codes differed by a quarter in one of our tests. Real carriers in such a crystal may hop as small polarons, which are left out.", "The remaining notes are on the crystal's structure and ground state.", "A real form can lie above another if it is made at high pressure or temperature. DFT can also misrank two forms, as r²SCAN puts rutile above anatase, and hcp Co above bcc.", "r²SCAN+U can choose the wrong magnetic order, or give one to a crystal that really has none.", "A U can give moments to a compound with one d electron that really has none, as it does the metal SrVO₃, and VO₂, whose ions really pair."], "caution": "Some of these results are doubtful; see the notes after them.", "structure": {"cell": {"a": 11.269, "c": 7.845}, "sites": [["V", "2a", 0, 0, 0], ["V", "2b", 0.5, 0.5, 0.2477], ["V", "4c", 0, 0.5, 0.074], ["Se", "8d", 0.1021, 0.2406, 0.1716], ["Se", "8d", 0.2825, 0.3679, 0.5679], ["O", "2a", 0, 0, 0.2921], ["O", "2b", 0.5, 0.5, 0.4562], ["O", "4c", 0, 0.5, 0.2789], ["O", "8d", 0.0926, 0.3512, 0.0296], ["O", "8d", 0.1216, 0.1228, 0.5423], ["O", "8d", 0.1446, 0.4049, 0.5211], ["O", "8d", 0.2546, 0.2548, 0.7335], ["O", "8d", 0.3277, 0.4748, 0.7057]], "relaxed_in": "r²SCAN+U (U = 1 eV on V)", "starting_structure": "a calculated one from the Materials Project"}, "values": {"electron_mass_mₑ": 6.3, "electron_masses_by_direction_mₑ": {"in the ab plane": 38, "along c": 2.4}, "electron_density_of_states_mass_mₑ": 5.7, "effective_density_of_conduction_states_at_300_K_per_cm3": 3.4e+20, "conduction_bottom_at": "X", "distance_to_the_next_conduction_band_of_its_spin_eV": 0.0, "distance_to_the_conduction_bottom_of_the_other_spin_eV": 0.35, "hole_mass_mₑ": 50, "hole_masses_by_direction_mₑ": {"in the ab plane": "over 50", "along c": 37}, "hole_density_of_states_mass_mₑ": 14, "effective_density_of_valence_states_at_300_K_per_cm3": 1.3e+21, "valence_top_at": "M", "distance_to_the_next_valence_band_of_its_spin_eV": 0.0, "distance_to_the_valence_top_of_the_other_spin_eV": 0.07}, "ground_state": {"method": "r²SCAN+U", "program": "dft", "energy_above_hull_meV_per_atom": 15, "magnetic_order": "ferrimagnetic", "kind_of_order_is_decided_in_this_method": false}, "notes_on_the_results": {"notes": ["The valence band comes within 0.02 eV of its top at X too.", "Holes, whose edge lies at M: 60 mₑ in the ab plane and 37.2 along c, with a harmonic mean of 49.9. Their band comes within 0.02 eV of that edge at X, where the gap counts as direct. Their density-of-states mass, that of one band with both spins which would hold as many carriers as all their valleys do, is 13.9 mₑ. Two bands of one spin meet at the edge, to within 5 meV. The other spin's edge lies about 0.07 eV lower.", "The gap of these bands, 1.83 eV, is well under HSE06's, 3.36, but HSE06 can overstate the gaps of such compounds, so either may be the nearer.", "The remaining notes are on the crystal's structure and ground state.", "The crystal lies 15 meV per atom above another structure of this formula, one built by analogy with a form of MnSe₂O₆, in space group P2_1/c.", "The magnetic order is undecided, since the lowest states are too close to rank with confidence.", "The gap depends on the order: in r²SCAN+U and on the same k-points, another state, with opposed spins and no net moment, has a gap that is 0.20 eV wider."], "on_the_method": {"known_error": "We have no test on magnets or on bands as narrow as its electrons' and holes', whose masses depend strongly on the functional and the U, and whose real carriers often hop as small polarons."}}, "run_times": {"this_property": ["r²SCAN+U single point with band energies, 7 runs (72 atoms, 54 k-points, spin-polarised): from 2.1 min (bands at 12 k-points) to 13 min (bands at 160 k-points) on 16 vCPUs (AMD EPYC), summing to 58 min.", "BoltzTraP2, band interpolation and Boltzmann transport (72 atoms, 18 bands, 97 irreducible k-points): 4 s on 4 vCPUs (AMD EPYC).", "Together these used 15 vCPU-hours."]}}